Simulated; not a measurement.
{"material": "amorphous Nb₀.₆Sc₀.₄O₂.₁ on 4H-SiC", "family": "amorphous insulators on GaN and silicon carbide", "design": {"channel": "4H-SiC", "host": "Nb", "guest": "Sc", "share": 0.4, "nitrogen": 0}, "what": "one periodic stack of amorphous Nb₀.₆Sc₀.₄O₂.₁ and 4H-SiC(0001), with two interfaces", "formula": "Nb18Sc12C120H24O75Si120", "method": "Quenched from the melt with the learned potential PET-MAD, and partly relaxed in r²SCAN with the channel's inner planes held. The barriers use this stack's line-up, HSE06 edges for the channel, and dielectric-dependent PBE0 edges for the vibrating glass. The channel is two mirrored halves, whose backs are capped with hydrogen and face each other across a gap.", "check_against_measurements": {"summary": "Barriers for holes were compared with 18 photoemission values from three groups, mostly of simple oxides on GaN. A change of insulator within one group's values was 0.63 eV off, against 1.03 eV for predicting no change, but among the metal oxides alone it was hardly better than predicting no change. Barriers for electrons failed the same check (1.6 eV off, no better than no change), and oxynitrides, the interface's own dipole and the other properties are unchecked.", "properties": {"barrier for holes": {"bar": "missed, with an error in a change of 0.63 eV, where 0.5 was allowed and predicting no change gives 1.03", "least_change_taken_as_resolved": "0.65 eV"}}, "failed": {"barrier for electrons": "an error in a change of 1.63 eV, against a bar of 0.50 and 1.60 for predicting no change"}}, "known_limit": "Against 12 measured cases on GaN and SiC, ten of this method's conduction edges were within about 0.8 eV, as often high as low. MgO's was about 3 eV too low, and that of an oxide of Al and Ti 1.5 eV too high. So a change in the barrier for electrons between insulators was no better than predicting none.", "caveats": ["By our own rule, a cell is partly crystallised if its cations' strongest Bragg peak is over half a perfect crystal's. Glassy ones have 0.15 to 0.4 of it, and some lie between.", "The hybrid's gaps of these glasses can miss those of real films by about 2 eV either way. Silica's is 9.9 eV against a measured 8.9 (Afanas'ev and Stesmans, 2000), and MgO's barriers on GaN are 2.3 eV for holes and 0.1 for electrons, against a measured 1.2 and 2.8 (Supardan and colleagues, 2019)."], "quench_ps": 13.8, "partly_crystallised": false, "strongest_bragg_peak_of_the_cations": 0.257, "barriers_ev": {"electrons": 0.607, "holes": 1.556}, "r2scan_gap_at_one_k_point_ev": 0.082, "largest_force_left_ev_angstrom": 0.08, "structure_from_learned_potential": {"lattice_angstrom": [[9.228, 5.328, 0.0], [-9.228, 5.328, 0.0], [0.0, 0.0, 49.372]], "sites_fractional": [["Si", 0.9989, 0.4998, 0.5557], ["Si", 0.1666, 0.8352, 0.5544], ["Si", 0.003, 0.0007, 0.5556], ["Si", 0.1668, 0.3358, 0.5553], ["Si", 0.3366, 0.6751, 0.556], ["Si", 0.3325, 0.1667, 0.5545], ["Si", 0.4991, 0.5006, 0.5522], ["Si", 0.6695, 0.8333, 0.5549], ["Si", 0.4995, 0.0028, 0.5536], ["Si", 0.668, 0.3339, 0.5547], ["Si", 0.8303, 0.666, 0.5545], ["Si", 0.8307, 0.1666, 0.5549], ["C", 0.1669, 0.6678, 0.5433], ["C", 0.3318, 0.0006, 0.5415], ["C", 0.1667, 0.1688, 0.5427], ["C", 0.3316, 0.5038, 0.543], ["C", 0.5036, 0.8364, 0.5425], ["C", 0.5, 0.3325, 0.5422], ["C", 0.6663, 0.6679, 0.5411], ["C", 0.8357, 0.0011, 0.5433], ["C", 0.6667, 0.168, 0.5417], ["C", 0.8335, 0.5008, 0.5425], ["C", 0.9992, 0.8334, 0.5426], ["C", 0.9995, 0.3332, 0.5428], ["Si", 0.1666, 0.6668, 0.5044], ["Si", 0.3329, 0.0, 0.5036], ["Si", 0.1663, 0.167, 0.5041], ["Si", 0.3324, 0.501, 0.5041], ["Si", 0.5006, 0.8336, 0.504], ["Si", 0.5001, 0.3328, 0.5038], ["Si", 0.6668, 0.6672, 0.5034], ["Si", 0.8338, 0.0001, 0.5043], ["Si", 0.6668, 0.167, 0.5038], ["Si", 0.8334, 0.5001, 0.5041], ["Si", 0.9998, 0.8334, 0.5041], ["Si", 0.9999, 0.3332, 0.5043], ["C", 0.1667, 0.5, 0.4914], ["C", 0.3333, 0.8333, 0.4914], ["C", 0.1667, 1.0, 0.4914], ["C", 0.3333, 0.3333, 0.4914], ["C", 0.5, 0.6667, 0.4914], ["C", 0.5, 0.1667, 0.4914], ["C", 0.6667, 0.5, 0.4914], ["C", 0.8333, 0.8333, 0.4914], ["C", 0.6667, 1.0, 0.4914], ["C", 0.8333, 0.3333, 0.4914], ["C", 0.0, 0.6667, 0.4914], ["C", 0.0, 0.1667, 0.4914], ["Si", 0.1667, 0.5, 0.4531], ["Si", 0.3333, 0.8333, 0.4531], ["Si", 0.1667, 1.0, 0.4531], ["Si", 0.3333, 0.3333, 0.4531], ["Si", 0.5, 0.6667, 0.4531], ["Si", 0.5, 0.1667, 0.4531], ["Si", 0.6667, 0.5, 0.4531], ["Si", 0.8333, 0.8333, 0.4531], ["Si", 0.6667, 1.0, 0.4531], ["Si", 0.8333, 0.3333, 0.4531], ["Si", 0.0, 0.6667, 0.4531], ["Si", 0.0, 0.1667, 0.4531], ["C", 0.1667, 0.6667, 0.4403], ["C", 0.3333, 0.0, 0.4403], ["C", 0.1667, 0.1667, 0.4403], ["C", 0.3333, 0.5, 0.4403], ["C", 0.5, 0.8333, 0.4403], ["C", 0.5, 0.3333, 0.4403], ["C", 0.6667, 0.6667, 0.4403], ["C", 0.8333, 0.0, 0.4403], ["C", 0.6667, 0.1667, 0.4403], ["C", 0.8333, 0.5, 0.4403], ["C", 0.0, 0.8333, 0.4403], ["C", 0.0, 0.3333, 0.4403], ["Si", 0.1667, 0.6667, 0.4021], ["Si", 0.3333, 0.0, 0.4021], ["Si", 0.1667, 0.1667, 0.4021], ["Si", 0.3333, 0.5, 0.4021], ["Si", 0.5, 0.8333, 0.4021], ["Si", 0.5, 0.3333, 0.4021], ["Si", 0.6667, 0.6667, 0.4021], ["Si", 0.8333, 0.0, 0.4021], ["Si", 0.6667, 0.1667, 0.4021], ["Si", 0.8333, 0.5, 0.4021], ["Si", 0.0, 0.8333, 0.4021], ["Si", 0.0, 0.3333, 0.4021], ["C", 1.0, 0.5, 0.3894], ["C", 0.1667, 0.8333, 0.3894], ["C", 0.0, 0.0, 0.3894], ["C", 0.1667, 0.3333, 0.3894], ["C", 0.3333, 0.6667, 0.3894], ["C", 0.3333, 0.1667, 0.3894], ["C", 0.5, 0.5, 0.3894], ["C", 0.6667, 0.8333, 0.3894], ["C", 0.5, 1.0, 0.3894], ["C", 0.6667, 0.3333, 0.3894], ["C", 0.8333, 0.6667, 0.3894], ["C", 0.8333, 0.1667, 0.3894], ["Si", 1.0, 0.5, 0.3511], ["Si", 0.1667, 0.8333, 0.3511], ["Si", 0.0, 0.0, 0.3511], ["Si", 0.1667, 0.3333, 0.3511], ["Si", 0.3333, 0.6667, 0.3511], ["Si", 0.3333, 0.1667, 0.3511], ["Si", 0.5, 0.5, 0.3511], ["Si", 0.6667, 0.8333, 0.3511], ["Si", 0.5, 1.0, 0.3511], ["Si", 0.6667, 0.3333, 0.3511], ["Si", 0.8333, 0.6667, 0.3511], ["Si", 0.8333, 0.1667, 0.3511], ["C", 0.1667, 0.6667, 0.3383], ["C", 0.3333, 0.0, 0.3383], ["C", 0.1667, 0.1667, 0.3383], ["C", 0.3333, 0.5, 0.3383], ["C", 0.5, 0.8333, 0.3383], ["C", 0.5, 0.3333, 0.3383], ["C", 0.6667, 0.6667, 0.3383], ["C", 0.8333, 0.0, 0.3383], ["C", 0.6667, 0.1667, 0.3383], ["C", 0.8333, 0.5, 0.3383], ["C", 0.0, 0.8333, 0.3383], ["C", 0.0, 0.3333, 0.3383], ["H", 0.1667, 0.6667, 0.3166], ["H", 0.3333, 0.0, 0.3166], ["H", 0.1667, 0.1667, 0.3166], ["H", 0.3333, 0.5, 0.3166], ["H", 0.5, 0.8333, 0.3166], ["H", 0.5, 0.3333, 0.3166], ["H", 0.6667, 0.6667, 0.3166], ["H", 0.8333, 0.0, 0.3166], ["H", 0.6667, 0.1667, 0.3166], ["H", 0.8333, 0.5, 0.3166], ["H", 0.0, 0.8333, 0.3166], ["H", 0.0, 0.3333, 0.3166], ["Si", 0.9973, 0.4945, 0.9985], ["Si", 0.166, 0.8321, 0.9993], ["Si", 0.0043, 0.9997, 0.9987], ["Si", 0.1646, 0.3297, 0.0005], ["Si", 0.3299, 0.665, 0.9999], ["Si", 0.3331, 0.1679, 0.9991], ["Si", 0.5, 0.4994, 0.0007], ["Si", 0.6674, 0.8331, 0.9996], ["Si", 0.5005, 0.9955, 0.997], ["Si", 0.6659, 0.3321, 0.9979], ["Si", 0.8336, 0.6631, 0.9992], ["Si", 0.8308, 0.1622, 0.9982], ["C", 0.1626, 0.6638, 0.0123], ["C", 0.3351, 0.9996, 0.0112], ["C", 0.167, 0.1652, 0.0131], ["C", 0.3319, 0.4987, 0.0127], ["C", 0.4998, 0.8317, 0.0122], ["C", 0.5004, 0.3323, 0.0123], ["C", 0.6681, 0.6667, 0.0125], ["C", 0.8352, 0.9988, 0.0118], ["C", 0.6645, 0.1636, 0.0109], ["C", 0.8328, 0.4972, 0.0122], ["C", 0.9995, 0.8313, 0.012], ["C", 0.9972, 0.3295, 0.0122], ["Si", 0.1654, 0.666, 0.0506], ["Si", 0.3342, 0.0001, 0.0502], ["Si", 0.1666, 0.1662, 0.0509], ["Si", 0.333, 0.4999, 0.0509], ["Si", 0.5001, 0.8335, 0.0505], ["Si", 0.5002, 0.3328, 0.0506], ["Si", 0.6672, 0.6669, 0.0508], ["Si", 0.834, 0.0001, 0.0504], ["Si", 0.6659, 0.1659, 0.0499], ["Si", 0.8333, 0.4994, 0.0504], ["Si", 0.9999, 0.8329, 0.0505], ["Si", 0.999, 0.3325, 0.0506], ["C", 0.1667, 0.5, 0.0636], ["C", 0.3333, 0.8333, 0.0636], ["C", 0.1667, 1.0, 0.0636], ["C", 0.3333, 0.3333, 0.0636], ["C", 0.5, 0.6667, 0.0636], ["C", 0.5, 0.1667, 0.0636], ["C", 0.6667, 0.5, 0.0636], ["C", 0.8333, 0.8333, 0.0636], ["C", 0.6667, 1.0, 0.0636], ["C", 0.8333, 0.3333, 0.0636], ["C", 0.0, 0.6667, 0.0636], ["C", 0.0, 0.1667, 0.0636], ["Si", 0.1667, 0.5, 0.102], ["Si", 0.3333, 0.8333, 0.102], ["Si", 0.1667, 1.0, 0.102], ["Si", 0.3333, 0.3333, 0.102], ["Si", 0.5, 0.6667, 0.102], ["Si", 0.5, 0.1667, 0.102], ["Si", 0.6667, 0.5, 0.102], ["Si", 0.8333, 0.8333, 0.102], ["Si", 0.6667, 1.0, 0.102], ["Si", 0.8333, 0.3333, 0.102], ["Si", 0.0, 0.6667, 0.102], ["Si", 0.0, 0.1667, 0.102], ["C", 0.1667, 0.6667, 0.1148], ["C", 0.3333, 0.0, 0.1148], ["C", 0.1667, 0.1667, 0.1148], ["C", 0.3333, 0.5, 0.1148], ["C", 0.5, 0.8333, 0.1148], ["C", 0.5, 0.3333, 0.1148], ["C", 0.6667, 0.6667, 0.1148], ["C", 0.8333, 0.0, 0.1148], ["C", 0.6667, 0.1667, 0.1148], ["C", 0.8333, 0.5, 0.1148], ["C", 0.0, 0.8333, 0.1148], ["C", 0.0, 0.3333, 0.1148], ["Si", 0.1667, 0.6667, 0.153], ["Si", 0.3333, 0.0, 0.153], ["Si", 0.1667, 0.1667, 0.153], ["Si", 0.3333, 0.5, 0.153], ["Si", 0.5, 0.8333, 0.153], ["Si", 0.5, 0.3333, 0.153], ["Si", 0.6667, 0.6667, 0.153], ["Si", 0.8333, 0.0, 0.153], ["Si", 0.6667, 0.1667, 0.153], ["Si", 0.8333, 0.5, 0.153], ["Si", 0.0, 0.8333, 0.153], ["Si", 0.0, 0.3333, 0.153], ["C", 1.0, 0.5, 0.1656], ["C", 0.1667, 0.8333, 0.1656], ["C", 0.0, 0.0, 0.1656], ["C", 0.1667, 0.3333, 0.1656], ["C", 0.3333, 0.6667, 0.1656], ["C", 0.3333, 0.1667, 0.1656], ["C", 0.5, 0.5, 0.1656], ["C", 0.6667, 0.8333, 0.1656], ["C", 0.5, 1.0, 0.1656], ["C", 0.6667, 0.3333, 0.1656], ["C", 0.8333, 0.6667, 0.1656], ["C", 0.8333, 0.1667, 0.1656], ["Si", 1.0, 0.5, 0.204], ["Si", 0.1667, 0.8333, 0.204], ["Si", 0.0, 0.0, 0.204], ["Si", 0.1667, 0.3333, 0.204], ["Si", 0.3333, 0.6667, 0.204], ["Si", 0.3333, 0.1667, 0.204], ["Si", 0.5, 0.5, 0.204], ["Si", 0.6667, 0.8333, 0.204], ["Si", 0.5, 1.0, 0.204], ["Si", 0.6667, 0.3333, 0.204], ["Si", 0.8333, 0.6667, 0.204], ["Si", 0.8333, 0.1667, 0.204], ["C", 0.1667, 0.6667, 0.2168], ["C", 0.3333, 0.0, 0.2168], ["C", 0.1667, 0.1667, 0.2168], ["C", 0.3333, 0.5, 0.2168], ["C", 0.5, 0.8333, 0.2168], ["C", 0.5, 0.3333, 0.2168], ["C", 0.6667, 0.6667, 0.2168], ["C", 0.8333, 0.0, 0.2168], ["C", 0.6667, 0.1667, 0.2168], ["C", 0.8333, 0.5, 0.2168], ["C", 0.0, 0.8333, 0.2168], ["C", 0.0, 0.3333, 0.2168], ["H", 0.1667, 0.6667, 0.2384], ["H", 0.3333, 0.0, 0.2384], ["H", 0.1667, 0.1667, 0.2384], ["H", 0.3333, 0.5, 0.2384], ["H", 0.5, 0.8333, 0.2384], ["H", 0.5, 0.3333, 0.2384], ["H", 0.6667, 0.6667, 0.2384], ["H", 0.8333, 0.0, 0.2384], ["H", 0.6667, 0.1667, 0.2384], ["H", 0.8333, 0.5, 0.2384], ["H", 0.0, 0.8333, 0.2384], ["H", 0.0, 0.3333, 0.2384], ["O", 0.9886, 0.4867, 0.5884], ["O", 0.8954, 0.9335, 0.8109], ["O", 0.2985, 0.3023, 0.8362], ["Sc", 0.501, 0.2295, 0.6147], ["O", 0.5436, 0.4295, 0.6317], ["O", 0.2232, 0.5427, 0.8188], ["Nb", 0.7385, 0.391, 0.8435], ["O", 0.6658, 0.2004, 0.8565], ["O", 0.4747, 0.6212, 0.8707], ["Sc", 0.6663, 0.6664, 0.9449], ["O", 0.7879, 0.7924, 0.8653], ["Sc", 0.9907, 0.763, 0.7233], ["O", 0.9334, 0.5035, 0.6478], ["O", 0.8824, 0.1031, 0.9153], ["Nb", 0.0745, 0.6899, 0.6615], ["O", 0.93, 0.4525, 0.8546], ["O", 0.5224, 0.6696, 0.6319], ["O", 0.1726, 0.3399, 0.5893], ["O", 0.2427, 0.7313, 0.6419], ["Nb", 0.3981, 0.8607, 0.6162], ["O", 0.9481, 0.2324, 0.6324], ["O", 0.68, 0.8268, 0.5889], ["O", 0.6704, 0.3407, 0.965], ["O", 0.7337, 0.5686, 0.9145], ["O", 0.3854, 0.0567, 0.8482], ["O", 0.1975, 0.6663, 0.9152], ["Nb", 0.2351, 0.0955, 0.8402], ["O", 0.4809, 0.5467, 0.9165], ["Nb", 0.5041, 0.9665, 0.8603], ["O", 0.563, 0.42, 0.6824], ["O", 0.3025, 0.9622, 0.9224], ["O", 0.8444, 0.9265, 0.6457], ["O", 0.213, 0.5046, 0.8693], ["O", 0.5012, 0.5043, 0.5854], ["O", 0.6201, 0.0196, 0.8926], ["O", 0.6424, 0.8402, 0.7796], ["Nb", 0.156, 0.9787, 0.6145], ["O", 0.1619, 0.3267, 0.9674], ["Nb", 0.8142, 0.7965, 0.674], ["Nb", 0.6495, 0.627, 0.8859], ["O", 0.827, 0.1523, 0.965], ["O", 0.6696, 0.3251, 0.5882], ["O", 0.8078, 0.662, 0.5873], ["O", 0.3157, 0.6721, 0.9674], ["O", 0.242, 0.1878, 0.9185], ["O", 0.9391, 0.8904, 0.7025], ["O", 0.0408, 0.714, 0.822], ["O", 0.7189, 0.3791, 0.8088], ["O", 0.4894, 0.005, 0.5866], ["O", 0.1665, 0.0052, 0.8083], ["Nb", 0.322, 0.5925, 0.9018], ["O", 0.3332, 0.7908, 0.8637], ["O", 0.9986, 0.7873, 0.761], ["O", 0.8584, 0.6287, 0.685], ["Nb", 0.3445, 0.5015, 0.8384], ["O", 0.3516, 0.7105, 0.5891], ["Nb", 0.1438, 0.2998, 0.627], ["Sc", 0.8529, 0.3468, 0.614], ["O", 0.0578, 0.8405, 0.6431], ["O", 0.3256, 0.1786, 0.9661], ["O", 0.2599, 0.4405, 0.6509], ["O", 0.5974, 0.9132, 0.835], ["O", 0.0196, 0.999, 0.5894], ["O", 0.3284, 0.1605, 0.5879], ["O", 0.0857, 0.0091, 0.8644], ["Sc", 0.131, 0.6178, 0.845], ["O", 0.509, 0.6109, 0.8187], ["O", 0.9021, 0.1027, 0.8648], ["O", 0.8696, 0.3528, 0.9159], ["O", 0.6449, 0.4915, 0.8611], ["O", 0.8173, 0.1612, 0.5882], ["Sc", 0.4696, 0.5337, 0.6632], ["O", 0.1716, 0.8514, 0.5881], ["O", 0.6714, 0.8337, 0.9661], ["O", 0.7665, 0.647, 0.6412], ["Nb", 0.6404, 0.6335, 0.61], ["O", 0.6756, 0.2863, 0.6414], ["Sc", 0.6776, 0.9677, 0.934], ["Nb", 0.6861, 0.8109, 0.8113], ["O", 0.3476, 0.0154, 0.6278], ["O", 0.0186, 0.9208, 0.9136], ["Nb", 0.171, 0.0197, 0.9379], ["Nb", 0.9644, 0.802, 0.8003], ["Sc", 0.773, 0.004, 0.6177], ["O", 0.501, 0.5044, 0.9676], ["O", 0.5746, 0.9417, 0.6317], ["Nb", 0.7117, 0.4616, 0.6598], ["O", 0.1757, 0.842, 0.9659], ["O", 0.7695, 0.6747, 0.8015], ["O", 0.2017, 0.4211, 0.9201], ["O", 0.1293, 0.7338, 0.6969], ["Nb", 0.3179, 0.8123, 0.9405], ["Sc", 0.3328, 0.3626, 0.9422], ["Sc", 0.8231, 0.4759, 0.941], ["O", 0.6252, 0.7126, 0.6837], ["Nb", 0.9063, 0.967, 0.8875], ["O", 0.4638, 0.7922, 0.921], ["Sc", 0.9919, 0.3033, 0.9409], ["Sc", 0.8206, 0.2111, 0.8843], ["O", 0.5001, 0.9745, 0.9635], ["O", 0.7247, 0.8186, 0.9122], ["O", 0.0261, 0.0026, 0.966], ["O", 0.1844, 0.153, 0.6335], ["O", 0.8259, 0.6526, 0.9658], ["O", 0.986, 0.4769, 0.9651]]}, "structure_after_r2scan": {"lattice_angstrom": [[9.228, 5.328, 0.0], [-9.228, 5.328, 0.0], [0.0, 0.0, 49.372]], "sites_fractional": [["Si", 0.9993, 0.4999, 0.556], ["Si", 0.167, 0.8345, 0.5549], ["Si", 0.0026, 0.9998, 0.5558], ["Si", 0.1665, 0.3351, 0.5557], ["Si", 0.3362, 0.6743, 0.5561], ["Si", 0.3316, 0.1659, 0.5549], ["Si", 0.4985, 0.4993, 0.5529], ["Si", 0.6685, 0.8326, 0.5552], ["Si", 0.4996, 0.0036, 0.5542], ["Si", 0.6686, 0.3339, 0.5548], ["Si", 0.8305, 0.6656, 0.5549], ["Si", 0.8304, 0.1662, 0.5553], ["C", 0.1668, 0.6674, 0.5433], ["C", 0.3319, 0.0004, 0.5418], ["C", 0.1664, 0.1683, 0.5429], ["C", 0.3317, 0.5032, 0.5432], ["C", 0.5033, 0.8367, 0.5428], ["C", 0.4997, 0.3321, 0.5424], ["C", 0.6656, 0.6669, 0.5415], ["C", 0.8352, 0.0004, 0.5436], ["C", 0.6667, 0.1677, 0.5418], ["C", 0.8339, 0.501, 0.5425], ["C", 0.9994, 0.8328, 0.5429], ["C", 0.9993, 0.3329, 0.5431], ["Si", 0.1665, 0.6666, 0.5045], ["Si", 0.3329, 0.0, 0.5038], ["Si", 0.1663, 0.1668, 0.5043], ["Si", 0.3325, 0.5009, 0.5043], ["Si", 0.5006, 0.8337, 0.5042], ["Si", 0.5, 0.3325, 0.504], ["Si", 0.6666, 0.667, 0.5037], ["Si", 0.8338, 0.0001, 0.5044], ["Si", 0.6667, 0.1669, 0.5039], ["Si", 0.8335, 0.5001, 0.5042], ["Si", 0.9999, 0.8331, 0.5042], ["Si", 0.9998, 0.3331, 0.5045], ["C", 0.1667, 0.5, 0.4914], ["C", 0.3333, 0.8333, 0.4914], ["C", 0.1667, 1.0, 0.4914], ["C", 0.3333, 0.3333, 0.4914], ["C", 0.5, 0.6667, 0.4914], ["C", 0.5, 0.1667, 0.4914], ["C", 0.6667, 0.5, 0.4914], ["C", 0.8333, 0.8333, 0.4914], ["C", 0.6667, 1.0, 0.4914], ["C", 0.8333, 0.3333, 0.4914], ["C", 0.0, 0.6667, 0.4914], ["C", 0.0, 0.1667, 0.4914], ["Si", 0.1667, 0.5, 0.4531], ["Si", 0.3333, 0.8333, 0.4531], ["Si", 0.1667, 1.0, 0.4531], ["Si", 0.3333, 0.3333, 0.4531], ["Si", 0.5, 0.6667, 0.4531], ["Si", 0.5, 0.1667, 0.4531], ["Si", 0.6667, 0.5, 0.4531], ["Si", 0.8333, 0.8333, 0.4531], ["Si", 0.6667, 1.0, 0.4531], ["Si", 0.8333, 0.3333, 0.4531], ["Si", 0.0, 0.6667, 0.4531], ["Si", 0.0, 0.1667, 0.4531], ["C", 0.1667, 0.6667, 0.4403], ["C", 0.3333, 0.0, 0.4403], ["C", 0.1667, 0.1667, 0.4403], ["C", 0.3333, 0.5, 0.4403], ["C", 0.5, 0.8333, 0.4403], ["C", 0.5, 0.3333, 0.4403], ["C", 0.6667, 0.6667, 0.4403], ["C", 0.8333, 0.0, 0.4403], ["C", 0.6667, 0.1667, 0.4403], ["C", 0.8333, 0.5, 0.4403], ["C", 0.0, 0.8333, 0.4403], ["C", 0.0, 0.3333, 0.4403], ["Si", 0.1667, 0.6667, 0.4021], ["Si", 0.3333, 0.0, 0.4021], ["Si", 0.1667, 0.1667, 0.4021], ["Si", 0.3333, 0.5, 0.4021], ["Si", 0.5, 0.8333, 0.4021], ["Si", 0.5, 0.3333, 0.4021], ["Si", 0.6667, 0.6667, 0.4021], ["Si", 0.8333, 0.0, 0.4021], ["Si", 0.6667, 0.1667, 0.4021], ["Si", 0.8333, 0.5, 0.4021], ["Si", 0.0, 0.8333, 0.4021], ["Si", 0.0, 0.3333, 0.4021], ["C", 1.0, 0.5, 0.3894], ["C", 0.1667, 0.8333, 0.3894], ["C", 0.0, 0.0, 0.3894], ["C", 0.1667, 0.3333, 0.3894], ["C", 0.3333, 0.6667, 0.3894], ["C", 0.3333, 0.1667, 0.3894], ["C", 0.5, 0.5, 0.3894], ["C", 0.6667, 0.8333, 0.3894], ["C", 0.5, 1.0, 0.3894], ["C", 0.6667, 0.3333, 0.3894], ["C", 0.8333, 0.6667, 0.3894], ["C", 0.8333, 0.1667, 0.3894], ["Si", 1.0, 0.5, 0.3511], ["Si", 0.1667, 0.8333, 0.3511], ["Si", 0.0, 0.0, 0.3511], ["Si", 0.1667, 0.3333, 0.3511], ["Si", 0.3333, 0.6667, 0.3511], ["Si", 0.3333, 0.1667, 0.3511], ["Si", 0.5, 0.5, 0.3511], ["Si", 0.6667, 0.8333, 0.3511], ["Si", 0.5, 1.0, 0.3511], ["Si", 0.6667, 0.3333, 0.3511], ["Si", 0.8333, 0.6667, 0.3511], ["Si", 0.8333, 0.1667, 0.3511], ["C", 0.1667, 0.6667, 0.3383], ["C", 0.3333, 0.0, 0.3383], ["C", 0.1667, 0.1667, 0.3383], ["C", 0.3333, 0.5, 0.3383], ["C", 0.5, 0.8333, 0.3383], ["C", 0.5, 0.3333, 0.3383], ["C", 0.6667, 0.6667, 0.3383], ["C", 0.8333, 0.0, 0.3383], ["C", 0.6667, 0.1667, 0.3383], ["C", 0.8333, 0.5, 0.3383], ["C", 0.0, 0.8333, 0.3383], ["C", 0.0, 0.3333, 0.3383], ["H", 0.1667, 0.6667, 0.3166], ["H", 0.3333, 0.0, 0.3166], ["H", 0.1667, 0.1667, 0.3166], ["H", 0.3333, 0.5, 0.3166], ["H", 0.5, 0.8333, 0.3166], ["H", 0.5, 0.3333, 0.3166], ["H", 0.6667, 0.6667, 0.3166], ["H", 0.8333, 0.0, 0.3166], ["H", 0.6667, 0.1667, 0.3166], ["H", 0.8333, 0.5, 0.3166], ["H", 0.0, 0.8333, 0.3166], ["H", 0.0, 0.3333, 0.3166], ["Si", 0.9979, 0.4956, 0.9992], ["Si", 0.1665, 0.8329, 0.9999], ["Si", 0.0045, 0.0002, 0.9994], ["Si", 0.1657, 0.3311, 0.0009], ["Si", 0.3307, 0.6664, 0.0004], ["Si", 0.3336, 0.169, 0.9996], ["Si", 0.5003, 0.5001, 0.0011], ["Si", 0.6678, 0.8335, 0.0002], ["Si", 0.5015, 0.9968, 0.998], ["Si", 0.6667, 0.3332, 0.9984], ["Si", 0.8336, 0.6637, 0.9998], ["Si", 0.8317, 0.163, 0.9989], ["C", 0.1631, 0.6645, 0.0126], ["C", 0.3353, 0.0005, 0.0115], ["C", 0.1672, 0.166, 0.0134], ["C", 0.3324, 0.4998, 0.0129], ["C", 0.5003, 0.8321, 0.0126], ["C", 0.5007, 0.3329, 0.0125], ["C", 0.668, 0.6668, 0.0128], ["C", 0.8354, 0.9991, 0.0121], ["C", 0.6654, 0.1647, 0.0114], ["C", 0.8331, 0.4978, 0.0126], ["C", 0.9996, 0.8314, 0.0123], ["C", 0.998, 0.3302, 0.0125], ["Si", 0.1655, 0.6661, 0.0507], ["Si", 0.3343, 0.0005, 0.0503], ["Si", 0.1667, 0.1665, 0.051], ["Si", 0.3332, 0.5002, 0.0509], ["Si", 0.5002, 0.8335, 0.0507], ["Si", 0.5003, 0.333, 0.0507], ["Si", 0.6672, 0.667, 0.0509], ["Si", 0.8342, 0.0002, 0.0505], ["Si", 0.6662, 0.1663, 0.0501], ["Si", 0.8335, 0.4996, 0.0506], ["Si", 0.9999, 0.8329, 0.0506], ["Si", 0.9993, 0.3327, 0.0507], ["C", 0.1667, 0.5, 0.0636], ["C", 0.3333, 0.8333, 0.0636], ["C", 0.1667, 1.0, 0.0636], ["C", 0.3333, 0.3333, 0.0636], ["C", 0.5, 0.6667, 0.0636], ["C", 0.5, 0.1667, 0.0636], ["C", 0.6667, 0.5, 0.0636], ["C", 0.8333, 0.8333, 0.0636], ["C", 0.6667, 1.0, 0.0636], ["C", 0.8333, 0.3333, 0.0636], ["C", 0.0, 0.6667, 0.0636], ["C", 0.0, 0.1667, 0.0636], ["Si", 0.1667, 0.5, 0.102], ["Si", 0.3333, 0.8333, 0.102], ["Si", 0.1667, 1.0, 0.102], ["Si", 0.3333, 0.3333, 0.102], ["Si", 0.5, 0.6667, 0.102], ["Si", 0.5, 0.1667, 0.102], ["Si", 0.6667, 0.5, 0.102], ["Si", 0.8333, 0.8333, 0.102], ["Si", 0.6667, 1.0, 0.102], ["Si", 0.8333, 0.3333, 0.102], ["Si", 0.0, 0.6667, 0.102], ["Si", 0.0, 0.1667, 0.102], ["C", 0.1667, 0.6667, 0.1148], ["C", 0.3333, 0.0, 0.1148], ["C", 0.1667, 0.1667, 0.1148], ["C", 0.3333, 0.5, 0.1148], ["C", 0.5, 0.8333, 0.1148], ["C", 0.5, 0.3333, 0.1148], ["C", 0.6667, 0.6667, 0.1148], ["C", 0.8333, 0.0, 0.1148], ["C", 0.6667, 0.1667, 0.1148], ["C", 0.8333, 0.5, 0.1148], ["C", 0.0, 0.8333, 0.1148], ["C", 0.0, 0.3333, 0.1148], ["Si", 0.1667, 0.6667, 0.153], ["Si", 0.3333, 0.0, 0.153], ["Si", 0.1667, 0.1667, 0.153], ["Si", 0.3333, 0.5, 0.153], ["Si", 0.5, 0.8333, 0.153], ["Si", 0.5, 0.3333, 0.153], ["Si", 0.6667, 0.6667, 0.153], ["Si", 0.8333, 0.0, 0.153], ["Si", 0.6667, 0.1667, 0.153], ["Si", 0.8333, 0.5, 0.153], ["Si", 0.0, 0.8333, 0.153], ["Si", 0.0, 0.3333, 0.153], ["C", 1.0, 0.5, 0.1656], ["C", 0.1667, 0.8333, 0.1656], ["C", 0.0, 0.0, 0.1656], ["C", 0.1667, 0.3333, 0.1656], ["C", 0.3333, 0.6667, 0.1656], ["C", 0.3333, 0.1667, 0.1656], ["C", 0.5, 0.5, 0.1656], ["C", 0.6667, 0.8333, 0.1656], ["C", 0.5, 1.0, 0.1656], ["C", 0.6667, 0.3333, 0.1656], ["C", 0.8333, 0.6667, 0.1656], ["C", 0.8333, 0.1667, 0.1656], ["Si", 1.0, 0.5, 0.204], ["Si", 0.1667, 0.8333, 0.204], ["Si", 0.0, 0.0, 0.204], ["Si", 0.1667, 0.3333, 0.204], ["Si", 0.3333, 0.6667, 0.204], ["Si", 0.3333, 0.1667, 0.204], ["Si", 0.5, 0.5, 0.204], ["Si", 0.6667, 0.8333, 0.204], ["Si", 0.5, 1.0, 0.204], ["Si", 0.6667, 0.3333, 0.204], ["Si", 0.8333, 0.6667, 0.204], ["Si", 0.8333, 0.1667, 0.204], ["C", 0.1667, 0.6667, 0.2168], ["C", 0.3333, 0.0, 0.2168], ["C", 0.1667, 0.1667, 0.2168], ["C", 0.3333, 0.5, 0.2168], ["C", 0.5, 0.8333, 0.2168], ["C", 0.5, 0.3333, 0.2168], ["C", 0.6667, 0.6667, 0.2168], ["C", 0.8333, 0.0, 0.2168], ["C", 0.6667, 0.1667, 0.2168], ["C", 0.8333, 0.5, 0.2168], ["C", 0.0, 0.8333, 0.2168], ["C", 0.0, 0.3333, 0.2168], ["H", 0.1667, 0.6667, 0.2384], ["H", 0.3333, 0.0, 0.2384], ["H", 0.1667, 0.1667, 0.2384], ["H", 0.3333, 0.5, 0.2384], ["H", 0.5, 0.8333, 0.2384], ["H", 0.5, 0.3333, 0.2384], ["H", 0.6667, 0.6667, 0.2384], ["H", 0.8333, 0.0, 0.2384], ["H", 0.6667, 0.1667, 0.2384], ["H", 0.8333, 0.5, 0.2384], ["H", 0.0, 0.8333, 0.2384], ["H", 0.0, 0.3333, 0.2384], ["O", 0.9914, 0.49, 0.5888], ["O", 0.9097, 0.9734, 0.8108], ["O", 0.3074, 0.3392, 0.8383], ["Sc", 0.503, 0.223, 0.6143], ["O", 0.5444, 0.4238, 0.632], ["O", 0.2428, 0.5859, 0.8187], ["Nb", 0.7559, 0.4201, 0.8425], ["O", 0.6958, 0.2307, 0.8561], ["O", 0.4834, 0.6415, 0.8722], ["Sc", 0.6662, 0.6677, 0.9451], ["O", 0.8028, 0.8024, 0.8663], ["Sc", 0.9948, 0.7728, 0.7235], ["O", 0.932, 0.4989, 0.649], ["O", 0.8846, 0.1056, 0.9166], ["Nb", 0.0721, 0.689, 0.6618], ["O", 0.9475, 0.5143, 0.8537], ["O", 0.5266, 0.6665, 0.6328], ["O", 0.1715, 0.3385, 0.5895], ["O", 0.2415, 0.7316, 0.6422], ["Nb", 0.3896, 0.8567, 0.6159], ["O", 0.9501, 0.2343, 0.6332], ["O", 0.6777, 0.8244, 0.5892], ["O", 0.6726, 0.3428, 0.9656], ["O", 0.7359, 0.574, 0.9148], ["O", 0.4097, 0.1094, 0.8488], ["O", 0.2029, 0.6757, 0.9164], ["Nb", 0.2502, 0.1345, 0.8412], ["O", 0.4844, 0.5512, 0.9169], ["Nb", 0.5179, 0.0044, 0.8592], ["O", 0.5734, 0.4169, 0.6831], ["O", 0.309, 0.9725, 0.9241], ["O", 0.8369, 0.9233, 0.6451], ["O", 0.2258, 0.5445, 0.869], ["O", 0.4972, 0.4985, 0.5861], ["O", 0.6173, 0.0374, 0.8929], ["O", 0.6544, 0.8742, 0.7799], ["Nb", 0.154, 0.9781, 0.6146], ["O", 0.1647, 0.3305, 0.9678], ["Nb", 0.8142, 0.7943, 0.6733], ["Nb", 0.6569, 0.6372, 0.8862], ["O", 0.8292, 0.1543, 0.9657], ["O", 0.6721, 0.3272, 0.5883], ["O", 0.8094, 0.6613, 0.5878], ["O", 0.3185, 0.6769, 0.9679], ["O", 0.232, 0.1894, 0.9197], ["O", 0.9353, 0.8917, 0.7018], ["O", 0.0683, 0.7677, 0.8208], ["O", 0.7408, 0.4095, 0.8078], ["O", 0.4928, 0.0108, 0.5873], ["O", 0.1812, 0.0502, 0.8089], ["Nb", 0.3286, 0.6035, 0.9028], ["O", 0.3432, 0.8358, 0.8617], ["O", 0.0138, 0.822, 0.7599], ["O", 0.8622, 0.6328, 0.6839], ["Nb", 0.3596, 0.5396, 0.8385], ["O", 0.3511, 0.708, 0.5892], ["Nb", 0.1437, 0.2979, 0.6271], ["Sc", 0.8549, 0.3462, 0.6136], ["O", 0.0559, 0.8425, 0.6434], ["O", 0.3261, 0.1802, 0.9666], ["O", 0.2619, 0.4339, 0.6517], ["O", 0.6129, 0.944, 0.8353], ["O", 0.0169, 0.9957, 0.5896], ["O", 0.3263, 0.1594, 0.5884], ["O", 0.1053, 0.039, 0.866], ["Sc", 0.1509, 0.6656, 0.8439], ["O", 0.5294, 0.6468, 0.8202], ["O", 0.9055, 0.1099, 0.8662], ["O", 0.8752, 0.3581, 0.9169], ["O", 0.6468, 0.5019, 0.861], ["O", 0.817, 0.1611, 0.5886], ["Sc", 0.4731, 0.5264, 0.6634], ["O", 0.1752, 0.8486, 0.5887], ["O", 0.6728, 0.8343, 0.9668], ["O", 0.7642, 0.6417, 0.6409], ["Nb", 0.64, 0.6307, 0.6098], ["O", 0.6761, 0.2797, 0.6408], ["Sc", 0.6822, 0.971, 0.9355], ["Nb", 0.701, 0.8479, 0.8114], ["O", 0.3449, 0.0141, 0.6284], ["O", 0.019, 0.9177, 0.9141], ["Nb", 0.1705, 0.0218, 0.9387], ["Nb", 0.9852, 0.8474, 0.7993], ["Sc", 0.7644, 0.0001, 0.6178], ["O", 0.5014, 0.5059, 0.968], ["O", 0.5639, 0.9333, 0.6323], ["Nb", 0.7141, 0.4568, 0.6591], ["O", 0.1764, 0.843, 0.9665], ["O", 0.7922, 0.7147, 0.8026], ["O", 0.2058, 0.4294, 0.92], ["O", 0.1295, 0.7365, 0.6966], ["Nb", 0.3226, 0.8205, 0.9416], ["Sc", 0.3345, 0.3661, 0.9424], ["Sc", 0.8246, 0.4791, 0.9417], ["O", 0.6271, 0.704, 0.6843], ["Nb", 0.9155, 0.9753, 0.8883], ["O", 0.4699, 0.7986, 0.9221], ["Sc", 0.9952, 0.3076, 0.9418], ["Sc", 0.8217, 0.2139, 0.8861], ["O", 0.5027, 0.9775, 0.9645], ["O", 0.7287, 0.8255, 0.9129], ["O", 0.0266, 0.0034, 0.9667], ["O", 0.178, 0.1475, 0.6346], ["O", 0.8245, 0.6525, 0.9665], ["O", 0.986, 0.4778, 0.9659]]}, "definitions": "The barrier for holes is the channel's valence edge less the insulator's, and that for electrons is the insulator's conduction edge less the channel's. By our own rule, the glass's valence edge passes over one filled level for every 20 anions, which in oxides usually puts it 0.2 to 0.7 eV under the highest, and with nitrogen can put it further. Its conduction edge passes over up to as many empty levels that are spread over fewer than ten atoms.", "run_times": ["r²SCAN and HSE06 on the channel's crystal (8 atoms): 8 s on 16 vCPUs (Intel Xeon).", "melt, quench and vibrations of the glass with PET-MAD, 6 runs (99 atoms): 2,027 to 2,210 s each on 4 vCPUs (AMD EPYC).", "r²SCAN relaxation of the glass in the DFT code, 6 runs (99 atoms): 274 to 519 s each on 16 vCPUs (AMD EPYC, Intel Xeon).", "levels of the glass in the DFT code, once with HSE06 and twice with dielectric-dependent PBE0, 6 runs (99 atoms): 221 to 609 s each on 16 vCPUs (AMD EPYC, Intel Xeon).", "melt and quench of the insulator on the channel with PET-MAD, 10 runs (273 atoms): 717 to 2,547 s each on 16 vCPUs (AMD EPYC, Intel Xeon).", "r²SCAN relaxation of the stack in the DFT code, 10 runs (369 atoms): 213 to 732 s each on 16 vCPUs (AMD EPYC, Intel Xeon)."]}